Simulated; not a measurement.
{"step": "MoO(OH)Cl2* + H* → MoOCl2* + H2O*", "face": "Mo₅Si₃(110)", "about": "Part of a network of reactions for the thermal atomic layer deposition of Mo5Si3 on itself. The slab was cut from the crystal at rev-vdW-DF2's lattice (a = 9.661, c = 4.905 Å), and is 6.8 Å thick, with its lowest 39% of atoms held and Si outermost. In rev-vdW-DF2 it had the lowest surface energy of 18 endings of 3 low-index faces that aren't polar, each in its smallest cell, at chemical potentials midway between those of the film's equilibria with its two neighbouring solids. In rev-vdW-DF2's tests of this slab with Cl, CO and an adatom, a finer k-mesh than the energies' moved an energy of adsorption by up to 0.01 eV (0.7%), a wider cell (where the site was the same) by 0.010 eV (0.5%), and more held layers by 0.11 eV (5.8%), where the percentages are of those energies' mean size.", "method": "Plane-wave PAW DFT in our DFT code. rev-vdW-DF2 made the structures and vibrations, from starts that learned potentials proposed, and r²SCAN+rVV10, optB88-vdW and RPBE are single points on those structures. optB88-vdW is close kin to rev-vdW-DF2, so their agreement shows little, and RPBE has no dispersion, so it binds large fragments too weakly. A star marks what is adsorbed. Each fragment is alone in its cell on a clean face, where a film that grows is crowded and rough. Energies are electronic, with no zero-point energy unless they say so. The slab is Mo30Si24, with its lowest 21 atoms held, in a cell of 1.01 nm² by 22.5 Å, with a dipole correction. Its k-mesh is 2×2 shifted for structures and 3×3 for energies, which are extrapolated from a Gaussian smearing of 0.2 eV. Each energy had a search for lower electronic states. rev-vdW-DF2's also tested for a magnet, and the other methods have spin only where it found one. Wavenumbers are with the slab held still, so by the reduced mass the stretch of a bond to one of its atoms is too low, by up to about half where that atom is much the lighter. Reactants and products are each at their lowest found, and apart, from runs that aren't among those timed here. Atoms count as bonded within 1.22 times the sum of their covalent radii plus 0.1 Å, and hollows of different stacking aren't told apart.", "search": "The learned potential PET-MAD began 36 scans and 80 guesses with the bonds half made, and refined the lowest. Another learned potential climbed from 32 copies of the lowest tops. A second search began from a low pose of MoO(OH)Cl2* that DFT had relaxed. DFT tried 2 of the lowest paths, and a lower one may exist. Moves between sites and conformers are taken to be faster than the step. One calculator jumped between all these structures, which is the likely cause of any warning on its trajectory's energy.", "known_errors": ["Against 15 barriers of small molecules on Ru, Rh, Ir and NiAl, derived from measurements (three are those of functionals that match molecular beams, one of them RPBE), the mean absolute error was 0.41 eV (46% of the mean size) in rev-vdW-DF2, 0.50 (55%) in r²SCAN+rVV10, 0.35 (39%) in optB88-vdW and 0.16 (18%) in RPBE. On average rev-vdW-DF2 put the 7 from the gas 0.56 eV (77%) too low, the 5 splittings on the surface 0.29 eV (31%) too low and the 3 recombinations 0.28 eV (22%) too high. In rev-vdW-DF2, 29 differences between them of over 0.2 eV (0.87 on average) were 58% off, and 86% had the right sign. So rev-vdW-DF2 missed our pass mark (0.2 eV and 25%, with differences under 50% off and 85% right in sign). RPBE met it. Trends between faces are barely tested. No measured case had a halogen, a precursor or a large ligand, or was on Mo or a silicide.", "In all 26 whole reactions that were checked against tabulated enthalpies (of metal halides, carbonyls and RuO₄), all four methods put the way from the gaseous precursor to the film too far uphill, by a mean 1.6 to 1.9 eV a molecule (47% to 57% of the mean size). Their spread doesn't show this error, and how it's shared among the steps is unknown.", "A random 162 steps were searched again on PET-MAD alone, about three times as hard and from another seed. In rev-vdW-DF2 its top was over 0.1 eV lower (about 14% of a typical barrier) in 24, and that much higher in 11. Only 10 of the lower ones were converged saddles that lead to the products, and those were at most 0.5 eV lower.", "As a test of the program alone, VASP made r²SCAN+rVV10 single points on the same structures for 1099 steps of smaller fragments without spin. Its barriers differed from our DFT code's by a mean 0.004 eV (0.6% of their mean size), and by at most 0.03."], "outcome": "On the lowest proposed path DFT couldn't converge this step's saddle, so the barrier is only an estimate, which may be too high or too low. The top is no stationary point: DFT relaxed it with its reacting coordinates held where PET-MAD's path was highest, and with springs on any other bond within the adsorbate that was about to part. ", "reaction_energy_eV": {"rev-vdW-DF2": 0.95, "r²SCAN+rVV10": 1.0, "optB88-vdW": 1.01, "RPBE": 0.99, "range": "0.06 eV, 6% of their mean size (0.06 eV without RPBE)", "signs": "agree"}, "in_rev-vdW-DF2": {"apart": {"MoO(OH)Cl2*": "Mo to 3 Mo and 3 Si; Cl to 2 Mo; O to 1 Si; O to 2 Mo", "H*": "H to 2 Mo", "MoOCl2*": "Mo to 3 Mo and 3 Si; Cl to 2 Mo (×2); O to 1 Si", "H2O*": "O to 1 Mo"}, "at_the_top": {"bonds_to_the_slab_Å": {"Mo1–Si(s)": [2.44, 2.54, 2.59], "Mo1–Mo(s)": [2.73, 2.87, 3.04], "Cl2–Mo(s)": [2.51, 2.68], "Cl3–Mo(s)": [2.5, 2.54], "O4–Si(s)": [1.78], "O6–Si(s)": [1.68], "H7–Si(s)": [1.73], "H7–Mo(s)": [1.98]}, "own_bonds_Å": {"Mo1–Cl2": 2.52, "Mo1–Cl3": 2.72, "O4–H5": 0.98, "Mo1–O6": 1.97}, "bader_charge_e": -2.72, "bader_charges_e": {"Mo1": 0.71, "Cl2": -0.57, "Cl3": -0.54, "O4": -1.31, "H5": 0.56, "O6": -1.32, "H7": -0.25}, "work_function_eV": {"clean": 4.92, "with_it": 4.51}, "d_band_centre_of_the_bonded_atoms_when_clean_eV": -0.34, "largest_move_of_a_slab_atom_Å": 0.35, "wavenumbers_cm-1": "188i 116 127 138 156 171 186 189 204 229 243 253 260 395 464 542 633 661 886 1102 3606"}}, "run_times": ["a search for a fragment's poses with the learned potential PET-MAD (60 atoms): 692 s on 16 vCPUs (AMD EPYC).", "a search for a step's saddles with the learned potential PET-MAD, 2 runs (61 atoms): 2,824 to 3,111 s each on 16 vCPUs (AMD EPYC).", "rev-vdW-DF2 search for a saddle and its ends in our DFT code, with the learned potential PET-MAD choosing the steps, 3 runs (61 atoms): 1,740 to 6,680 s each on 16 vCPUs (AMD EPYC, Intel Xeon).", "rev-vdW-DF2 relaxation of a slab in our DFT code (54 atoms): 20 s on 16 vCPUs (AMD EPYC).", "rev-vdW-DF2 single point on a slab in our DFT code, with a search for lower electronic states, 3 runs (54 to 61 atoms): 14 to 151 s each on 16 vCPUs (AMD EPYC, Intel Xeon).", "r²SCAN+rVV10 single point on a slab in our DFT code, with a search for lower electronic states, 2 runs (54 to 61 atoms): 98 to 105 s each on 16 vCPUs (Intel Xeon).", "optB88-vdW single point on a slab in our DFT code, with a search for lower electronic states, 2 runs (54 to 61 atoms): 19 to 49 s each on 16 vCPUs (AMD EPYC).", "RPBE single point on a slab in our DFT code, with a search for lower electronic states, 2 runs (54 to 61 atoms): 16 to 43 s each on 16 vCPUs (AMD EPYC, Intel Xeon).", "searches for saddles and their ends with a learned potential, and not DFT (61 atoms): 38 s on one shared H100.", "rev-vdW-DF2 force constants of an adsorbate by finite differences in our DFT code, 2 runs (61 atoms): 170 to 203 s each on 16 vCPUs (AMD EPYC, Intel Xeon)."]}